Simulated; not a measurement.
{"material": "amorphous Zn₃₆In₃₂Sn₃₂ oxide", "family": "amorphous oxide semiconductors", "design": {"base": "In", "second": "Sn", "second_percent": 32, "third": "Zn", "third_percent": 36, "fourth": null, "fourth_percent": 0}, "nominal_atomic_percent": {"In": 12.9, "O": 59.68, "Sn": 12.9, "Zn": 14.52}, "method": "One cell of this glass, which learned potentials quenched from the melt and DFT then relaxed. One cell's values scatter about the glass's. Springs kept the hot anions from pairing. So fast a quench leaves more disorder than a real glass has, and the composition may really crystallise or unmix. VASP then calculated the cells in r²SCAN+rVV10 at one k-point, without spin. A cell counts as relaxed if no force is over 0.15 eV/Å. A learned potential proposes how the ions follow a strain or a field, and directions in which it slides are pinned. That can leave one cell's modulus a fifth too high. The moduli are Voigt's averages, an upper bound. Neighbours are counted within 1.32 times the cation's usual distance to its three nearest anions, and their means are over the cations. The mean bond length averages each kind of bond's median. The formation energy is from the elements' crystals and molecules, whose runs had their own cutoff and k-meshes, with no correction. The electrons' responses are plain r²SCAN's. ε∞ is from our DFT code, by perturbation theory on a 3×3×3 mesh, with the cells as VASP had relaxed them. The ions' part of κ is VASP's, with Born charges from a finite field at one k-point. The spectrum is VASP's, of independent electrons on a 3×3×3 mesh, with the empty bands raised by HSE06's shift. Tauc's line is fitted where α is 30,000 to 200,000 per cm, and no gap is given where it ends well below the cells' lowest transitions. The index is at 633 nm, from our DFT code's ε∞, with that spectrum's dispersion.", "check_against_measurements": {"summary": "Against measurements on dense films and bulk glasses of oxides and oxynitrides, this method's mean error, and its root-mean-square error in a change, were: density 1% low and 5% (45 cases); Young's modulus 18% low and 21% (29 cases); index 1% high and 3% (34 cases); dielectric constant κ 3% low and 37% (76 cases); Tauc gap 13% low and 23% (31 cases, and 1 with no value). Over amorphous materials of all sorts, they were 1% high and 2% for 50 bond lengths, and 1% high and 13% for 53 coordination numbers. No formation energy or thermal conductivity was compared. Those cases had ε∞ from VASP's finite field at one k-point, so the index and κ with our DFT code's ε∞ haven't been compared with measurements.", "properties": {"density": {"bar": "met", "least_change_taken_as_resolved": "12%"}, "Young's modulus": {"bar": "missed, with an error in a change of 21% (23% among films), against a bar of 11% and 64% for predicting no change", "least_change_taken_as_resolved": "26%"}, "refractive index": {"bar": "missed, with an error in a change of 4.1% among films, against a bar of 3.5% and 19% for predicting no change", "least_change_taken_as_resolved": "7%"}, "dielectric constant κ": {"bar": "missed, with an error in a change of 37% (45% among films), against a bar of 15% and 90% for predicting no change", "least_change_taken_as_resolved": "57%"}, "mean bond length": {"bar": "missed, with an error in a change of 2.7% among films, against a bar of 2% and 22% for predicting no change", "least_change_taken_as_resolved": "4%"}, "mean coordination number": {"bar": "missed, with an error in a change of 13% (15% among films), against a bar of 10% and 69% for predicting no change", "least_change_taken_as_resolved": "17%"}}}, "atoms_in_the_cell": {"In": 14, "O": 62, "Sn": 13, "Zn": 15}, "density_g_per_cm3": 6.558, "youngs_modulus_gpa": 104.303, "mean_coordination": 5.31, "mean_bond_length_angstrom": 2.077, "formation_energy_ev_per_atom": -1.732, "static_dielectric_constant": 17.063, "refractive_index": 2.184, "bulk_modulus_gpa": 104.697, "shear_modulus_gpa": 39.095, "electronic_dielectric_constant": 4.468, "hse06_gap_between_levels_at_gamma_ev": 2.211, "failures": [], "structure_from_the_learned_potential": {"cubic_cell_side_angstrom": 10.927, "positions_angstrom": {"In": [[3.845, 0.323, 5.999], [7.572, 5.141, 7.267], [1.705, 0.393, 8.614], [2.712, 5.582, 7.578], [10.899, 7.343, 9.143], [5.712, 0.635, 2.866], [3.658, 6.531, 1.221], [7.018, 7.113, 3.818], [1.39, 10.924, 3.265], [8.885, 7.095, 0.861], [2.908, 2.974, 3.28], [3.606, 0.402, 0.629], [5.202, 2.615, 8.177], [1.59, 2.691, 6.359]], "O": [[1.604, 4.665, 3.097], [5.99, 3.842, 6.753], [6.375, 6.677, 8.004], [0.031, 9.284, 2.608], [8.67, 8.413, 4.06], [5.395, 1.289, 4.842], [1.363, 3.995, 8.496], [9.862, 3.659, 2.267], [5.46, 8.989, 8.501], [10.842, 3.385, 5.158], [3.757, 7.39, 7.412], [7.167, 7.35, 10.552], [7.079, 4.51, 9.427], [2.428, 7.851, 2.201], [0.136, 7.015, 5.007], [7.729, 5.902, 2.277], [4.257, 1.966, 1.949], [10.625, 9.233, 6.373], [4.011, 4.835, 8.98], [7.03, 2.841, 1.434], [1.151, 1.952, 2.303], [5.559, 0.518, 7.361], [2.319, 5.021, 0.47], [10.884, 0.055, 9.804], [10.255, 5.598, 10.266], [9.378, 4.108, 7.453], [3.952, 10.392, 2.685], [1.131, 6.9, 7.485], [7.419, 8.951, 6.466], [10.32, 0.491, 4.121], [0.394, 1.285, 7.255], [10.142, 8.417, 10.74], [7.911, 10.148, 9.268], [0.431, 3.31, 0.022], [2.423, 1.508, 4.725], [5.3, 7.788, 2.537], [4.46, 7.494, 10.454], [7.752, 3.294, 4.49], [3.198, 1.845, 7.503], [1.788, 8.11, 10.008], [8.185, 6.148, 5.479], [10.61, 6.473, 1.903], [9.178, 7.249, 7.928], [9.312, 2.33, 9.788], [1.675, 10.648, 1.12], [2.832, 7.203, 4.817], [2.454, 4.571, 5.808], [8.546, 1.071, 6.571], [8.089, 9.026, 1.49], [3.672, 10.549, 9.594], [4.601, 4.135, 3.742], [2.193, 9.675, 4.691], [4.82, 9.422, 5.319], [9.561, 0.497, 1.313], [5.677, 10.557, 0.441], [2.111, 1.643, 10.342], [4.468, 2.602, 10.225], [5.507, 6.693, 5.164], [2.444, 9.693, 7.418], [6.772, 1.66, 9.298], [5.198, 5.232, 0.752], [7.46, 0.031, 3.706]], "Sn": [[2.693, 3.559, 10.041], [5.58, 8.044, 6.648], [3.455, 8.602, 9.026], [5.768, 5.959, 9.86], [9.202, 7.829, 5.948], [5.921, 10.77, 9.298], [10.328, 3.916, 9.186], [1.537, 8.316, 6.081], [3.77, 8.648, 3.679], [7.99, 4.006, 2.701], [0.326, 1.257, 0.463], [0.478, 4.762, 1.409], [9.101, 10.105, 2.92]], "Zn": [[8.656, 0.999, 8.509], [10.567, 2.351, 3.536], [5.191, 3.365, 0.994], [6.968, 0.104, 5.786], [6.199, 8.689, 0.916], [10.254, 0.178, 6.082], [5.808, 3.177, 4.974], [9.092, 2.86, 5.942], [0.7, 5.164, 4.836], [9.17, 10.123, 10.765], [7.706, 8.24, 8.754], [3.925, 5.589, 4.757], [0.628, 7.548, 3.201], [0.975, 8.875, 0.735], [7.588, 2.943, 10.485]]}}, "structure_relaxed_by_dft": {"cubic_cell_side_angstrom": 10.906, "positions_angstrom": {"In": [[3.835, 0.331, 5.982], [7.567, 5.14, 7.242], [1.694, 0.39, 8.595], [2.715, 5.568, 7.563], [10.87, 7.338, 9.114], [5.714, 0.661, 2.832], [3.661, 6.517, 1.238], [7.01, 7.11, 3.795], [1.383, 0.003, 3.254], [8.879, 7.064, 0.844], [2.907, 2.968, 3.288], [3.59, 0.413, 0.622], [5.198, 2.619, 8.165], [1.579, 2.696, 6.357]], "O": [[1.619, 4.667, 3.104], [5.968, 3.853, 6.743], [6.352, 6.653, 7.986], [0.034, 9.273, 2.605], [8.658, 8.406, 4.055], [5.361, 1.299, 4.809], [1.356, 3.992, 8.478], [9.834, 3.659, 2.269], [5.451, 8.974, 8.487], [10.824, 3.385, 5.153], [3.742, 7.378, 7.389], [7.158, 7.338, 10.529], [7.074, 4.485, 9.423], [2.417, 7.848, 2.186], [0.137, 7.007, 5.0], [7.711, 5.883, 2.259], [4.23, 1.973, 1.94], [10.61, 9.209, 6.39], [4.019, 4.815, 8.962], [7.012, 2.793, 1.467], [1.152, 1.968, 2.295], [5.545, 0.522, 7.339], [2.33, 5.002, 0.479], [10.844, 0.05, 9.774], [10.205, 5.604, 10.241], [9.35, 4.083, 7.445], [3.945, 10.388, 2.678], [1.126, 6.874, 7.467], [7.416, 8.918, 6.466], [10.295, 0.492, 4.119], [0.373, 1.295, 7.252], [10.127, 8.4, 10.715], [7.897, 10.125, 9.252], [0.421, 3.317, 0.031], [2.405, 1.505, 4.724], [5.282, 7.773, 2.522], [4.442, 7.468, 10.434], [7.74, 3.272, 4.498], [3.183, 1.847, 7.495], [1.782, 8.09, 9.972], [8.182, 6.119, 5.44], [10.598, 6.459, 1.902], [9.155, 7.201, 7.901], [9.31, 2.315, 9.792], [1.663, 10.64, 1.11], [2.83, 7.197, 4.8], [2.463, 4.559, 5.791], [8.523, 1.05, 6.564], [8.08, 8.998, 1.492], [3.66, 10.53, 9.583], [4.606, 4.135, 3.707], [2.186, 9.667, 4.688], [4.816, 9.408, 5.307], [9.528, 0.504, 1.315], [5.673, 10.552, 0.442], [2.089, 1.648, 10.308], [4.462, 2.571, 10.212], [5.506, 6.681, 5.145], [2.446, 9.675, 7.403], [6.776, 1.661, 9.274], [5.203, 5.225, 0.761], [7.435, 0.018, 3.703]], "Sn": [[2.696, 3.551, 10.017], [5.57, 8.028, 6.633], [3.455, 8.586, 9.012], [5.77, 5.946, 9.846], [9.193, 7.801, 5.93], [5.914, 10.759, 9.278], [10.3, 3.917, 9.176], [1.543, 8.3, 6.074], [3.763, 8.647, 3.667], [7.964, 3.996, 2.715], [0.304, 1.264, 0.453], [0.49, 4.745, 1.43], [9.084, 10.091, 2.915]], "Zn": [[8.673, 0.983, 8.5], [10.544, 2.348, 3.534], [5.183, 3.365, 0.997], [6.946, 0.105, 5.758], [6.191, 8.683, 0.905], [10.232, 0.167, 6.076], [5.79, 3.178, 4.969], [9.08, 2.831, 5.935], [0.701, 5.162, 4.829], [9.137, 10.093, 10.756], [7.692, 8.225, 8.716], [3.925, 5.58, 4.739], [0.635, 7.54, 3.192], [0.981, 8.855, 0.729], [7.579, 2.915, 10.494]]}}, "run_times": ["r²SCAN response to a field in our DFT code, 4 runs (97 to 104 atoms): 27 to 33 s each on one H100."]}